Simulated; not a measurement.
{"formula": "YbMn6Ge6", "space_group": "Amm2", "property": "altermagnetism and spin splitting", "method": {"name": "r²SCAN", "program": "dft", "known_error": "Its classing of a given order agreed with a second analysis for all 137 antiferromagnets in our tests, so it is as sure as the calculated order and structure."}, "notes": ["The values leave out spin–orbit coupling.", "The remaining notes are on the crystal's structure and ground state.", "r²SCAN binds trivalent Yb too weakly, by about 0.6 eV for each Yb atom beyond its usual error, and divalent YbCl₂ by 0.4, in our tests against measurement. It also puts Yb's filled 4f levels too high, which narrows the gap of a compound of divalent Yb or closes it.", "r²SCAN can give a metal moments that are too large, or that the real one lacks, and can choose the wrong order.", "r²SCAN's large moments on Mn made several metals' volumes over 5% too large in our tests."], "caution": "The crystal's structure or ground state is in some doubt; see the notes after the results.", "values": {"is_altermagnet": false, "largest_spin_moment_within_a_sphere_μB": 3.34}, "measured": ["Measured on YbMn6Ge6 (P6/mmm): ordered moment 1.78 μB (for Mn, 300 K, neutron powder diffraction)."], "structure": {"cell": {"a": 8.126, "b": 5.386, "c": 9.246}, "sites": [["Yb", "2a", 0, 0, 0], ["Mn", "4c", 0.2587, 0, 0.4988], ["Mn", "8f", 0.248, 0.2492, 0.2505], ["Ge", "2a", 0, 0, 0.3359], ["Ge", "2a", 0, 0, 0.661], ["Ge", "2b", 0.5, 0, 0.3211], ["Ge", "2b", 0.5, 0, 0.6745], ["Ge", "4c", 0.3458, 0, 0.0053]], "relaxed_in": "r²SCAN", "starting_structure": "a calculated one from the Materials Project"}, "ground_state": {"method": "r²SCAN", "program": "dft", "energy_above_hull_meV_per_atom": 50, "magnetic_order": "antiferromagnetic"}, "notes_on_the_results": {"notes": ["In the calculated order, spins are opposed in all of the Mn1–Mn2 pairs at 2.66 Å and in none of the Mn2–Mn2 pairs at 2.68 Å. An element's sites are numbered as they come in the structure. The real crystal's pattern can be another.", "It isn't an altermagnet, since a translation takes one spin's atoms to the other's, which makes the two spins' bands the same at every k-point. None of the orders that were searched is one.", "The remaining notes are on the crystal's structure and ground state.", "The crystal's structure is within 0.1 Å of space group Cmmm.", "The crystal's relaxation began in space group P6/mmm with 13 atoms in the primitive cell, and didn't keep that symmetry.", "Spin–orbit coupling takes the ground state's density of states at the Fermi level from 0.40 to 0.71 per eV per atom. So large a change may come from a sharp peak, and is then unreliable."]}}